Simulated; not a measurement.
{"formula": "Sr6ScAl(BO3)6", "space_group": "R-3", "property": "effective masses", "method": {"name": "r²SCAN without spin–orbit coupling or phonons, as the bare bands' conductivity masses, averaged over each edge's carriers at 300 K", "program": "The DFT code and BoltzTraP2 26.3.1"}, "notes": ["A carrier's mass is the harmonic mean over directions.", "The distance to the next band is the least at one k-point, among the states within 0.1 eV of the edge.", "A density-of-states mass gives the effective density of states at 300 K, and can lie under the conductivity mass where a band isn't parabolic.", "Values are capped at 50 mₑ. A heavier mass is only rough, and the interpolation's noise can make it far too light.", "Coordinates of k are in the reciprocal axes of the conventional cell.", "The remaining notes are on the crystal's structure and ground state.", "The gap in r²SCAN is typically 20 to 30% too narrow, by our tests."], "caution": "Some of these results are doubtful; see the notes after them.", "structure": {"cell": {"a": 12.04, "c": 9.003}, "sites": [["Sr", "18f", 0.0402, 0.4727, 0.3049], ["Sc", "3a", 0, 0, 0], ["Al", "3b", 0, 0, 0.5], ["B", "18f", 0.0559, 0.1864, 0.2388], ["O", "18f", 0.0105, 0.2641, 0.1915], ["O", "18f", 0.028, 0.8755, 0.1428], ["O", "18f", 0.044, 0.1502, 0.3862]], "relaxed_in": "r²SCAN", "starting_structure": "a calculated one from the Materials Cloud three-dimensional crystals database, as copied in the data set Massive Atomic Diversity"}, "values": {"electron_mass_mₑ": 40, "electron_masses_by_direction_mₑ": {"in the ab plane": 32, "along c": "over 50"}, "electron_density_of_states_mass_mₑ": 25, "effective_density_of_conduction_states_at_300_K_per_cm3": 3.2e+21, "conduction_bottom_at": "zone-boundary point k = (0.5, 0, 0.5)", "distance_to_the_next_conduction_band_eV": 0.0, "hole_mass_mₑ": 17, "hole_masses_by_direction_mₑ": {"in the ab plane": 18, "along c": 16}, "hole_density_of_states_mass_mₑ": 20, "effective_density_of_valence_states_at_300_K_per_cm3": 2.2e+21, "valence_top_at": "near k = (0.67, −0.56, 0.17)", "distance_to_the_next_valence_band_eV": 0.0}, "ground_state": {"method": "r²SCAN", "program": "dft", "energy_above_hull_meV_per_atom": 0, "magnetic_order": "none"}, "notes_on_the_results": {"notes": ["Electrons, whose edge lies at the zone-boundary point k = (0.5, 0, 0.5): 32.5 mₑ in the ab plane and 72 along c, with a harmonic mean of 39.8. Their density-of-states mass, with all bands and valleys, is 25.1 mₑ. At the edge's own wavevector, the next band lies 0.05 eV higher. Among the states within 0.1 eV of the edge, that vertical distance falls to zero."], "on_the_method": {"known_error": "We have no test on bands as narrow as its electrons' and holes', whose masses depend strongly on the functional, and whose real carriers often hop as small polarons."}}, "run_times": {"this_property": ["r²SCAN single point with band energies, 4 runs (32 atoms, 3×3×3 k-mesh): from 6 s (bands at 30 k-points) to 48 s (bands at 320 k-points) on 16 vCPUs (AMD EPYC), summing to 1.9 min.", "r²SCAN single point with band energies (32 atoms, 3×3×3 k-mesh, bands at 1 k-point): 6 s on 4 vCPUs (AMD EPYC).", "BoltzTraP2, band interpolation and Boltzmann transport (32 atoms, 9 bands, 188 irreducible k-points): 4 s on 4 vCPUs (AMD EPYC).", "Together these used 32 vCPU-minutes."]}}